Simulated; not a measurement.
{"formula": "KCu2Mg2V3O12", "space_group": "C2/c", "property": "magnetic ground state among collinear orders", "method": {"name": "r²SCAN+U (U = 3 eV on Cu and 1 eV on V)", "program": "dft", "known_error": "It can choose the wrong order, or give one to a crystal that really has none, and on three antiferromagnets of divalent Cu in our tests, r²SCAN with a U made the strongest coupling 1.3 to 1.9 times the measured one. Its competing phases and elements may have used any of our builds. Put on one zero, their energies agreed within 0.13 meV per atom in nine of ten, but about one magnetic run in fifty ended in another state."}, "notes": ["The moments are spins alone, and a site's is that within a sphere whose radius is about 0.4 of its atom's shortest bond.", "A label such as Cu1 counts that element's sites, in the structure's order.", "In our tests on ten oxides and oxychlorides of divalent Cu, the gap in r²SCAN with a U missed measured ones by 0.4 eV on average, and was from 1.0 too narrow to 0.4 too wide."], "caution": "Some of these results are doubtful; see the notes after them.", "values": {"magnetic_order": "antiferromagnetic", "kind_of_order_is_decided_in_this_method": true, "net_moment_μB_per_formula_unit": 0.0, "site_moments_μB": {"Cu1": [0.67, -0.67], "Cu2": [0.74, -0.74], "O2": [0.09, -0.09], "O4": [0.03, -0.03]}, "list_of_orders": [{"order": "the ground state's order (spins opposed in all of the Cu1–Cu2 pairs at 2.97 Å, all of the Cu1–Cu1 pairs at 3.49 Å and all of the Cu2–Cu2 pairs at 5.73 Å)", "energy_meV_per_magnetic_atom": -5.5}, {"order": "spins opposed in all of the Cu1–Cu2 pairs at 2.97 Å, half of the Cu1–Cu1 pairs at 3.49 Å and all of the Cu2–Cu2 pairs at 5.73 Å", "energy_meV_per_magnetic_atom": -5.5}, {"order": "spins opposed in all of the Cu1–Cu2 pairs at 2.97 Å, none of the Cu1–Cu1 pairs at 3.49 Å and all of the Cu2–Cu2 pairs at 5.73 Å", "energy_meV_per_magnetic_atom": -5.4}, {"order": "parallel spins", "energy_meV_per_magnetic_atom": 0}]}, "structure": {"cell": {"a": 12.093, "b": 12.616, "c": 6.967, "beta": 112.5}, "sites": [["K", "4e", 0, 0.0073, 0.25], ["Cu", "4e", 0, 0.4953, 0.25], ["Cu", "4e", 0, 0.7326, 0.25], ["Mg", "8f", 0.2134, 0.16, 0.6225], ["V", "4e", 0, 0.2846, 0.25], ["V", "8f", 0.2343, 0.1202, 0.1187], ["O", "8f", 0.0381, 0.2086, 0.4672], ["O", "8f", 0.1088, 0.3792, 0.2671], ["O", "8f", 0.1121, 0.3894, 0.8272], ["O", "8f", 0.1544, 0.1747, 0.8751], ["O", "8f", 0.1798, 0.002, 0.612], ["O", "8f", 0.2173, 0.1867, 0.3192]], "relaxed_in": "r²SCAN+U (U = 3 eV on Cu and 1 eV on V)", "starting_structure": "a measured one from the Crystallography Open Database"}, "ground_state": {"method": "r²SCAN+U", "program": "dft", "energy_above_hull_meV_per_atom": 13}, "notes_on_the_results": {"notes": ["By their coarse meshes of k-points, the list's energies can be several meV off.", "Spins are opposed in all of the Cu1–Cu2 pairs at 2.99 Å and in all of the Cu1–Cu1 pairs at 3.49 Å.", "This is the lowest state found from 23 collinear starts. The list's distances and energies, per Cu, are from rougher runs with fewer k-points, on the structure relaxed from parallel spins. With the two compared states relaxed and with the full k-points, this state lies 6.3 meV per Cu below parallel spins. The list leaves out further states, from −5.2 up.", "The electrons with a U may settle in several states, and this is the lowest that a search found in this cell."]}}